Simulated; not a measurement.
{"formula": "BaIrO3", "space_group": "Pm-3m", "property": "a calculation that gave no result", "of": "relaxed structure and ground state", "method": {"name": "HSE06+D3", "program": "dft", "in_general": "The crystal is relaxed with density functional theory in a plane-wave PAW code, using HSE06+D3, with spin. That is HSE06, a hybrid functional with a quarter of exact exchange at short range, with the D3(BJ) correction for dispersion forces. DFT starts from a learned potential's guess (PET-MAD or PET-OMat) where that lies near the starting structure, and from the starting structure too where the guess goes far. A few collinear magnetic orders are tried wherever a moment survives, and the relaxation keeps the starting symmetry unless such an order lowers it. All this is at 0 K, for perfectly ordered crystals, without zero-point energy, spin–orbit coupling or a Hubbard U. Here r²SCAN+rVV10 relaxes each crystal first and searches its magnetic orders. HSE06+D3 then relaxes it again on a coarser k-mesh, and its energy is corrected to the usual mesh by the change that r²SCAN+rVV10 shows between the two. That leaves an error of about 2 meV per atom in an insulator, and up to 20 in a metal. Where both functionals give a crystal no moments and a gap of over 0.15 eV, and r²SCAN+rVV10 shows that the coarser mesh displaces its structure, that is corrected in the same way. D3's coefficients go by a smooth count of each atom's neighbours, in which each is weighed by its distance against the two covalent radii. That can be far from the usual coordination number, which therefore doesn't show whether they are steady. In many salts of Tl⁺, In⁺, Ge²⁺ and Mo⁶⁺ the count falls enough, as the cell swells, for the coefficients to grow. That can give a false, swollen minimum, as in rock-salt TlCl, where Tl's six bonds count as fewer than three. Its volume comes out 19% above r²SCAN+rVV10's. A ground state's report says so where that may have happened."}, "notes": ["Its times may leave out other runs that it had begun."], "structure": {"relaxed_in": null, "starting_structure": "a calculated one from the Materials Project", "before_relaxation": {"space_group": "Pm-3m", "cell": {"a": 4.077}, "sites": [["Ba", "1a", 0, 0, 0], ["Ir", "1b", 0.5, 0.5, 0.5], ["O", "3c", 0, 0.5, 0.5]]}}, "notes_on_the_results": {"notes": ["The electrons did not reach self-consistency."]}, "run_times": {"this_calculation": ["The learned potential PET-MAD, first guess at the structure, which DFT may not use (5 atoms): 11 s on 4 vCPUs (AMD EPYC).", "r²SCAN+rVV10 single point, 28 runs: from 4 s (5 atoms, 7×7×7 k-mesh, light settings) to 16 s (5 atoms, 12×12×12 k-mesh, spin-polarised) on 4 vCPUs, summing to 3.6 min.", "r²SCAN+rVV10 single point (10 atoms, 864 k-points, spin-polarised): 22 s on 16 vCPUs (Intel Xeon).", "r²SCAN+rVV10 relaxation (5 atoms, 9×9×9 k-mesh, spin-polarised, 4 steps): 15 s on 4 vCPUs (Intel Xeon).", "r²SCAN+rVV10 relaxation, 2 runs (10 atoms, spin-polarised): 7 s (294 k-points, 5 steps) and 12 s (864 k-points, 4 steps) on 16 vCPUs (AMD EPYC).", "r²SCAN+U single point, 20 runs: from 4 s (5 atoms, 128 k-points, spin-polarised) to 24 s (20 atoms, 128 k-points, spin-polarised, light settings) on 4 vCPUs, summing to 2.4 min.", "r²SCAN+U single point (10 atoms, 864 k-points, spin-polarised): 8 s on 16 vCPUs (AMD EPYC).", "r²SCAN+U search for the lowest filling of the orbitals, 2 runs (spin-polarised, light settings): 4 s (10 atoms, 18 k-points) and 25 s (5 atoms, 54 k-points) on 4 vCPUs.", "r²SCAN+U single point (5 atoms, 7×7×7 k-mesh, spin-polarised, light settings): 4 s on 4 vCPUs (Intel Xeon).", "HSE06+D3 single point, 6 runs: from 8 s (5 atoms, 256 k-points) to 4.3 min (10 atoms, 128 k-points, spin-polarised) on 16 vCPUs (AMD EPYC), summing to 8.3 min.", "PBEsol+U single point, 11 runs: from 4 s to 6 s (both of those: 10 atoms, 18 k-points, spin-polarised) on 4 vCPUs, summing to 54 s.", "PBEsol+U search for the lowest filling of the orbitals, 2 runs (10 atoms, 18 k-points, spin-polarised, light settings): 20 to 70 s each on 4 vCPUs (Intel Xeon).", "HSE06+D3 single point, with its SCF unconverged (10 atoms, 128 k-points, spin-polarised): 67 s on 16 vCPUs (Intel Xeon).", "HSE06+D3 relaxation, with its SCF unconverged, 2 runs (10 atoms, 128 k-points, spin-polarised): 43 to 50 s each on 16 vCPUs.", "Together these used 3.8 vCPU-hours."]}}